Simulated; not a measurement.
{"formula": "Zr8Ge2C3N3", "space_group": "P-3m1", "property": "orbital make-up of the electronic states", "method": {"name": "r²SCAN, with Löwdin's projections of the states", "program": "our DFT code", "known_error": "In our tests on 61 crystals, our DFT code and VASP agreed within 0.05 eV on a centre and 1 point on a share nine times in ten, but another choice of orbitals often changes a share by 10 to 60% of itself, and typically moves a centre by 0.1 eV, or by 0.3 for an early metal's d and 0.7 for a metal's p."}, "notes": ["Our DFT code projects the states on free atoms' orbitals, made orthogonal by Löwdin's method, and our own script averages over energy, so counts and shares are approximate.", "A shell's centre is the mean energy of the middle 80% of its filled states, over all its element's atoms, and its marks are the means around their 10% and 90% points. Its count includes its share of the bonds, so a formally empty shell has one too.", "What a shell has below the lowest energy that is counted, as in the 2s bands of N, O and F, is left out, so its count can be short.", "Energies are from the Fermi level, and states are counted down to −12 eV, or −17 for Ge 4s. A shell may have gaps between its marks, so its centre is a mean and needn't be a level. Weight in a distant band can pull a mark far out, and the centre too.", "Densities of states are of both spins, and are converged to about 5%, except beside narrow peaks and in dips. Those at the Fermi level are averaged over about 0.1 eV, so beside a steep edge they take in its tail.", "The rest of the states lies in shells that aren't named, such as most elements' outer s, or in no orbital, as between the atoms. Most metals' empty p shells aren't projected on, so their neighbours' counts and shares take in part of that weight."], "values": {"filled_shells": {"Zr 4d": {"electrons_per_atom": 2.7, "centre_eV": -3.43, "lower_mark_eV": -7.7, "upper_mark_eV": -0.8}, "Ge 4s": {"electrons_per_atom": 1.5, "centre_eV": -8.8, "lower_mark_eV": -10.4, "upper_mark_eV": -5.5}, "Ge 4p": {"electrons_per_atom": 2.8, "centre_eV": -2.93, "lower_mark_eV": -5.8, "upper_mark_eV": -1.3}, "C 2p": {"electrons_per_atom": 3.3, "centre_eV": -3.13, "lower_mark_eV": -4.6, "upper_mark_eV": -2.0}, "N 2p": {"electrons_per_atom": 4.1, "centre_eV": -5.36, "lower_mark_eV": -6.6, "upper_mark_eV": -3.9}}, "states_at_the_fermi_level_per_eV_per_atom": 0.31, "mean_states_per_eV_per_atom_in_ranges_from_the_fermi_level": {"−1.5 to 0 eV": 0.24, "−0.3 to 0 eV": 0.24, "0 to 0.3 eV": 0.33, "0 to 1.5 eV": 0.42}, "shares_at_the_fermi_level_percent": {"Zr 4d": 74, "Ge 4p": 11, "N 2p": 6, "C 2p": 5, "Ge 4s": 1, "the rest": 4}, "states_at_the_fermi_level_per_eV_per_atom_of_its_element": {"Zr 4d": 0.46, "Ge 4s": 0.022, "Ge 4p": 0.27, "C 2p": 0.086, "N 2p": 0.093}}, "structure": {"cell": {"a": 3.305, "c": 24.309}, "sites": [["Zr", "2c", 0, 0, 0.1641], ["Zr", "2c", 0, 0, 0.3411], ["Zr", "2d", "1/3", "2/3", 0.0546], ["Zr", "2d", "1/3", "2/3", 0.4447], ["Ge", "2d", "1/3", "2/3", 0.2525], ["C", "1a", 0, 0, 0], ["C", "2d", "1/3", "2/3", 0.8856], ["N", "1b", 0, 0, 0.5], ["N", "2d", "1/3", "2/3", 0.6069]], "relaxed_in": "r²SCAN", "starting_structure": "a calculated one from the Open Quantum Materials Database"}, "ground_state": {"method": "r²SCAN", "program": "our DFT code", "energy_above_hull_meV_per_atom": 82, "magnetic_order": "none"}, "notes_on_the_results": {"notes": ["Within 1.5 eV of the Fermi level the density of states, per eV and atom and averaged over about 0.1 eV, is highest (0.52) at +1.00 eV. Within 1.5 eV of the Fermi level it is lowest (0.19) at −0.70 eV."]}, "run_times": {"this_property": ["Our DFT code, r²SCAN single point with density of states (16 atoms, 432 k-points, 1,587-point k-mesh for the density of states): 27 s on 16 vCPUs (Intel Xeon)."]}}